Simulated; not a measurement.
{"formula": "TlCdIBr2", "space_group": "P2_1/m", "property": "band gap", "method": {"name": "HSE06, without phonons or spin–orbit coupling, but for the values that name the coupling", "program": "dft", "known_error": "In our tests on ten halides of Tl or Pb, HSE06 without spin–orbit coupling missed the measured gap by 0.3 eV on average, either way."}, "notes": ["The change that spin–orbit coupling makes to the gap is from HSE06 made self-consistent with it.", "In our tests on five halides of Tl or Pb, HSE06's gap with the coupling was 0.4 to 1.0 eV narrower than the measured one.", "Coordinates of k are in the reciprocal axes of the conventional cell."], "caution": "The crystal's structure or ground state is in some doubt; see the notes after the results.", "values": {"band_gap_eV": 3.45, "gap_type": "direct", "valence_top_at": "zone-boundary point k = (0.5, 0, 0.5)", "conduction_bottom_at": "zone-boundary point k = (0.5, 0, 0.5)", "least_direct_gap_eV": 3.45, "band_gap_with_spin_orbit_eV": 3.13, "least_direct_gap_with_spin_orbit_eV": 3.13}, "structure": {"cell": {"a": 8.047, "b": 5.845, "c": 7.452, "beta": 81.6}, "sites": [["Tl", "2e", 0.1131, 0.25, 0.3085], ["Cd", "2e", 0.4517, 0.25, 0.8105], ["I", "2e", 0.1122, 0.25, 0.8067], ["Br", "2e", 0.5279, 0.25, 0.1478], ["Br", "2e", 0.7148, 0.25, 0.57]], "relaxed_in": "r²SCAN+rVV10", "starting_structure": "a calculated one from the Alexandria database"}, "ground_state": {"method": "r²SCAN+rVV10", "program": "dft", "energy_above_hull_meV_per_atom": 58, "band_gap_eV": 2.95, "band_gap_with_spin_orbit_eV": 2.63, "magnetic_order": "none"}, "notes_on_the_results": {"notes": ["The remaining notes are on the crystal's structure and ground state.", "The crystal's relaxation moved far from the starting structure.", "The crystal's strongest bonds, judged by their lengths, formed layers before its relaxation, and now form a three-dimensional network."]}, "run_times": {"this_property": ["HSE06 single point with band energies, 2 runs (10 atoms): 17 s (12 k-points, bands at 1 k-point) and 21 s (24 k-points, bands at 7 k-points) on 16 vCPUs (Intel Xeon).", "HSE06+SOC single point with band energies (10 atoms, 12 k-points, bands at 1 k-point): 54 s on 16 vCPUs (Intel Xeon).", "Together these used 25 vCPU-minutes."]}}